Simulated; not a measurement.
{"formula": "LuYO3", "space_group": "C2", "property": "surface energy and band edges", "of": {"face": "(1 1 0)", "terminations": ["Lu3O3, with YO3 at 0.28 Å beneath it as cut", "O, with YO at 0.13 Å, O at 0.24 Å and Y2O at 0.37 Å beneath it as cut"]}, "method": {"name": "r²SCAN on a slab, with HSE06 for the band edges that are marked so", "program": "dft", "known_error": "In our tests on ten faces, ionisation energies were on average 0.4 eV off in HSE06 and 0.8 in r²SCAN, and up to 1.1 and 1.7 too low (MgO), and seven faces' affinities 0.3 and 0.4 eV off on average, and up to 0.9 and 1.2; the surface energy is untested."}, "notes": ["The band edges are the crystal's own, and leave out the face's states in the gap, which either side may hold.", "The cut breaks 7.7 Lu–O (2.19 to 2.30 Å) and 7.7 Y–O (2.24 to 2.34 Å) bonds per nm², for the two new faces together.", "The slab's two sides differ, so its energy and stress are their means, and any pair of numbers is in the order of the terminations.", "The slab is bare and stoichiometric. A learned potential (PET-OMat) chose its cut and starting positions, from which r²SCAN relaxed it, with its middle held. A reconstruction may have been missed.", "The remaining notes are on the crystal's structure and ground state.", "The gap in r²SCAN is typically 20 to 30% too narrow, by our tests."], "caution": "Some of these results are doubtful; see the notes after them.", "values": {"mean_surface_energy_J_per_m2": 1.4, "ionisation_energy_eV": [5.15, 5.1], "electron_affinity_eV": [0.74, 0.69], "ionisation_energy_hse06_eV": [5.96, 5.94], "electron_affinity_hse06_eV": [0.4, 0.38], "filled_surface_states_above_valence_top_eV": 0.3, "empty_surface_states_below_conduction_bottom_eV": 0.75, "mean_tensile_surface_stress_averaged_over_directions_N_per_m": 0.4, "outer_atoms_move_out_from_slab_middle_A": [{"Lu": -0.21, "O": -0.04}, {"O": -0.08}]}, "structure": {"cell": {"a": 14.822, "b": 10.485, "c": 10.481, "beta": 135}, "sites": [["Lu", "2a", 0, 0, 0], ["Lu", "2a", 0, 0.4987, 0], ["Lu", "4c", 0.2181, 0.4671, 0.9683], ["Lu", "4c", 0.249, 0.2171, 0.2156], ["Lu", "4c", 0.2491, 0.717, 0.2806], ["Y", "2b", 0, 0.4357, 0.5], ["Y", "2b", 0, 0.9343, 0.5], ["Y", "4c", 0.0009, 0.217, 0.7515], ["Y", "4c", 0.0024, 0.7175, 0.7549], ["Y", "4c", 0.2187, 0.9671, 0.4684], ["O", "4c", 0.0994, 0.3477, 0.9925], ["O", "4c", 0.0989, 0.8472, 0.2039], ["O", "4c", 0.101, 0.0886, 0.4936], ["O", "4c", 0.1016, 0.5882, 0.7109], ["O", "4c", 0.1278, 0.5756, 0.2768], ["O", "4c", 0.1299, 0.3566, 0.4793], ["O", "4c", 0.1302, 0.0733, 0.9791], ["O", "4c", 0.1323, 0.8589, 0.785], ["O", "4c", 0.1407, 0.1195, 0.2578], ["O", "4c", 0.1422, 0.8123, 0.5228], ["O", "4c", 0.1442, 0.616, 0.0255], ["O", "4c", 0.1454, 0.316, 0.7663]], "relaxed_in": "r²SCAN", "starting_structure": "a guess, made by putting other elements into another crystal's structure, and relaxing or resizing it with learned potentials", "slab": {"atoms": 120, "thickness_A": 22.2, "surface_cell": {"a": 9.08, "b": 9.08, "gamma": 70.5}}}, "ground_state": {"method": "r²SCAN", "program": "dft", "energy_above_hull_meV_per_atom": 3, "magnetic_order": "none"}, "notes_on_the_results": {"notes": ["The lowest of the face's empty states lies only 1.44 eV under the lower of the two vacuum levels. If it's on that side, it may reach well outside the face.", "Another cut of this face gives 1.41 J/m², as the mean of its two sides."]}, "run_times": {"this_property": ["The learned potential PET-OMat, first guess at the structure, which DFT may not use (40 atoms): 11 s on 4 vCPUs (AMD EPYC).", "The learned potential PET-OMat, screening and relaxations of candidate slabs, 4 runs: from 73 s (at most 128 atoms, 1 face) to 9.0 min (at most 128 atoms, 12 faces) on 16 vCPUs (AMD EPYC), summing to 17 min.", "r²SCAN single point, 23 runs: from 15 s (80 atoms, 4 k-points, cell with vacuum) to 4.9 min (240 atoms, 4 k-points, cell with vacuum) on 16 vCPUs (AMD EPYC), summing to 33 min.", "r²SCAN relaxation in a fixed cell, 10 runs (4 k-points, cell with vacuum): from 44 s (80 atoms, 6 steps) to 7.3 min (240 atoms, 6 steps) on 16 vCPUs (AMD EPYC), summing to 19 min.", "r²SCAN single point with band energies, 5 runs (bands at 14 k-points, cell with vacuum): from 3.0 min (120 atoms, 9 k-points) to 18 min (240 atoms, 4 k-points) on 16 vCPUs (AMD EPYC), summing to 32 min.", "r²SCAN single point with band energies, 2 runs (40 atoms, bands at 1 k-point): 15 s (2×2×2 k-mesh) and 37 s (16 k-points) on 4 vCPUs (AMD EPYC).", "HSE06 single point (40 atoms, 2×2×2 k-mesh): 38 s on 16 vCPUs (AMD EPYC).", "HSE06 single point, 5 runs (cell with vacuum): from 1.7 min (80 atoms, 4 k-points) to 3.5 min (160 atoms, 1 k-point) on 16 vCPUs (AMD EPYC), summing to 14 min.", "Together these used 31 vCPU-hours.", "These runs were for 5 cuts of its faces together."]}}